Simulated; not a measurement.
{"material": "amorphous Hf₄₆Si₃₀Zr₁₅Y₉ oxide", "family": "amorphous high-κ oxides", "design": {"base": "Hf", "second": "Zr", "second_percent": 15, "third": "Y", "third_percent": 9, "fourth": "Si", "fourth_percent": 30, "nitrogen": 0}, "nominal_atomic_percent": {"Hf": 15.57, "O": 66.16, "Si": 10.15, "Y": 3.05, "Zr": 5.08}, "method": "One cell of this glass, which learned potentials quenched from the melt and DFT then relaxed. One cell's values scatter about the glass's. Springs kept the hot anions from pairing. So fast a quench leaves more disorder than a real glass has, and the composition may really crystallise or unmix. VASP then calculated the cells in r²SCAN+rVV10 at one k-point, without spin. A cell counts as relaxed if no force is over 0.15 eV/Å. A learned potential proposes how the ions follow a strain or a field, and directions in which it slides are pinned. That can leave one cell's modulus a fifth too high. The moduli are Voigt's averages, an upper bound. Neighbours are counted within 1.32 times the cation's usual distance to its three nearest anions, and their means are over the cations. The mean bond length averages each kind of bond's median. The formation energy is from the elements' crystals and molecules, whose runs had their own cutoff and k-meshes, with no correction. The electrons' responses are plain r²SCAN's. The spectrum is of independent electrons on a finer mesh, with the empty bands raised by HSE06's shift. Tauc's line is fitted where α is 30,000 to 200,000 per cm, and no gap is given where it ends well below the cells' lowest transitions. The index is at 633 nm, from ε∞ in a finite field, with that spectrum's dispersion.", "check_against_measurements": {"summary": "Against measurements on dense films and bulk glasses of oxides and oxynitrides, this method's mean error, and its root-mean-square error in a change, were: density 1% low and 5% (45 cases); Young's modulus 18% low and 21% (29 cases); index 1% high and 3% (34 cases); dielectric constant κ 3% low and 37% (76 cases); Tauc gap 13% low and 23% (31 cases, and 1 with no value). Over amorphous materials of all sorts, they were 1% high and 2% for 50 bond lengths, and 1% high and 13% for 53 coordination numbers. No formation energy or thermal conductivity was compared.", "properties": {"density": {"bar": "met", "least_change_taken_as_resolved": "12%"}, "Young's modulus": {"bar": "missed, with an error in a change of 21% (23% among films), against a bar of 11% and 64% for predicting no change", "least_change_taken_as_resolved": "26%"}, "refractive index": {"bar": "missed, with an error in a change of 4.1% among films, against a bar of 3.5% and 19% for predicting no change", "least_change_taken_as_resolved": "7%"}, "dielectric constant κ": {"bar": "missed, with an error in a change of 37% (45% among films), against a bar of 15% and 90% for predicting no change", "least_change_taken_as_resolved": "57%"}, "Tauc gap": {"bar": "missed, with an error in a change of 23%, against a bar of 9% and 39% for predicting no change", "least_change_taken_as_resolved": "26%"}, "mean bond length": {"bar": "missed, with an error in a change of 2.7% among films, against a bar of 2% and 22% for predicting no change", "least_change_taken_as_resolved": "4%"}, "mean coordination number": {"bar": "missed, with an error in a change of 13% (15% among films), against a bar of 10% and 69% for predicting no change", "least_change_taken_as_resolved": "17%"}}}, "atoms_in_the_cell": {"Hf": 15, "O": 66, "Si": 10, "Y": 4, "Zr": 5}, "density_g_per_cm3": 6.353, "youngs_modulus_gpa": 111.449, "mean_coordination": 5.824, "mean_bond_length_angstrom": 2.063, "formation_energy_ev_per_atom": -3.501, "bulk_modulus_gpa": 97.98, "shear_modulus_gpa": 42.524, "failures": [], "structure_from_the_learned_potential": {"cubic_cell_side_angstrom": 10.829, "positions_angstrom": {"Hf": [[5.807, 5.687, 10.665], [1.393, 8.484, 7.709], [10.784, 5.166, 8.502], [3.633, 8.212, 10.705], [9.315, 7.778, 6.554], [1.329, 0.484, 1.053], [9.393, 1.706, 2.437], [6.857, 7.805, 2.197], [8.899, 5.24, 1.055], [0.701, 4.133, 2.804], [3.891, 3.269, 1.06], [9.545, 9.433, 3.049], [9.55, 0.145, 6.222], [6.67, 1.55, 6.673], [1.142, 1.275, 4.266]], "O": [[7.164, 3.326, 8.143], [0.038, 0.413, 10.178], [3.974, 6.395, 9.716], [2.677, 0.826, 7.655], [6.245, 0.998, 8.708], [5.012, 2.759, 6.263], [9.685, 3.619, 1.837], [3.368, 10.178, 0.725], [8.262, 10.018, 9.772], [4.856, 10.537, 7.039], [7.298, 4.151, 0.384], [10.105, 10.82, 1.632], [9.44, 0.942, 8.249], [0.592, 7.504, 5.681], [4.038, 7.818, 3.555], [3.297, 1.423, 2.18], [8.477, 2.052, 5.998], [2.438, 4.317, 1.863], [7.482, 6.72, 0.453], [0.145, 8.071, 0.108], [4.992, 3.705, 10.188], [2.176, 3.014, 4.179], [0.251, 8.106, 2.786], [6.738, 5.824, 8.906], [3.156, 0.732, 5.035], [10.533, 5.276, 4.299], [9.468, 9.193, 5.13], [3.904, 4.664, 7.63], [10.584, 7.19, 8.18], [6.252, 5.139, 6.489], [8.362, 6.294, 2.765], [0.482, 1.194, 6.174], [2.463, 9.172, 9.259], [8.025, 4.339, 4.64], [8.11, 6.94, 5.25], [5.305, 10.469, 2.521], [0.72, 4.972, 6.465], [5.974, 0.968, 4.699], [5.064, 3.065, 2.684], [1.533, 10.458, 3.075], [7.53, 10.548, 6.676], [9.867, 0.465, 4.062], [10.385, 3.339, 7.878], [2.495, 9.406, 6.199], [0.15, 5.807, 1.578], [7.912, 8.144, 7.977], [2.496, 6.833, 7.615], [6.146, 6.266, 3.61], [5.157, 9.257, 9.562], [8.509, 8.676, 1.497], [5.15, 1.293, 0.366], [10.426, 2.795, 4.122], [0.749, 2.03, 2.125], [4.251, 4.621, 4.878], [2.081, 6.077, 4.131], [1.805, 4.86, 9.24], [9.606, 5.569, 10.066], [10.508, 9.538, 7.376], [7.317, 9.476, 3.56], [5.277, 7.68, 0.936], [2.363, 7.442, 1.318], [4.697, 5.199, 1.436], [8.509, 1.646, 10.719], [8.823, 5.312, 7.224], [2.362, 1.641, 10.45], [7.531, 1.122, 2.628]], "Si": [[0.726, 7.328, 1.39], [4.839, 4.395, 6.367], [3.038, 5.664, 8.557], [7.307, 4.94, 7.727], [6.584, 0.112, 3.447], [9.254, 0.505, 9.798], [0.865, 5.972, 5.205], [7.645, 5.832, 4.194], [4.361, 0.405, 1.503], [3.364, 10.781, 6.453]], "Y": [[0.801, 1.679, 8.438], [3.955, 0.341, 9.352], [2.129, 8.554, 4.064], [9.05, 7.905, 10.048]], "Zr": [[4.034, 5.93, 3.219], [6.695, 9.696, 8.355], [6.726, 2.541, 10.087], [9.662, 3.755, 5.767], [4.164, 2.463, 4.272]]}}, "structure_relaxed_by_dft": {"cubic_cell_side_angstrom": 10.805, "positions_angstrom": {"Hf": [[5.794, 5.663, 10.655], [1.374, 8.482, 7.709], [10.758, 5.164, 8.481], [3.633, 8.185, 10.682], [9.287, 7.753, 6.541], [1.328, 0.474, 1.064], [9.369, 1.702, 2.411], [6.847, 7.798, 2.203], [8.873, 5.231, 1.052], [0.697, 4.121, 2.796], [3.841, 3.223, 1.01], [9.549, 9.41, 3.048], [9.525, 0.155, 6.208], [6.66, 1.566, 6.663], [1.135, 1.283, 4.259]], "O": [[7.145, 3.327, 8.114], [0.061, 0.436, 10.149], [3.956, 6.363, 9.703], [2.685, 0.846, 7.642], [6.23, 0.995, 8.684], [5.013, 2.766, 6.229], [9.66, 3.613, 1.831], [3.347, 10.139, 0.737], [8.253, 10.008, 9.745], [4.843, 10.48, 7.028], [7.276, 4.149, 0.375], [10.097, 10.784, 1.616], [9.414, 0.966, 8.23], [0.59, 7.492, 5.683], [4.041, 7.829, 3.584], [3.278, 1.395, 2.193], [8.462, 2.05, 5.973], [2.414, 4.287, 1.831], [7.46, 6.72, 0.461], [0.191, 8.057, 0.104], [4.98, 3.672, 10.139], [2.17, 3.018, 4.158], [0.267, 8.076, 2.787], [6.717, 5.82, 8.892], [3.153, 0.736, 5.02], [10.493, 5.277, 4.289], [9.469, 9.175, 5.124], [3.887, 4.656, 7.588], [10.547, 7.184, 8.168], [6.231, 5.156, 6.461], [8.355, 6.293, 2.761], [0.484, 1.203, 6.169], [2.467, 9.167, 9.244], [7.99, 4.322, 4.621], [8.071, 6.936, 5.231], [5.3, 10.41, 2.524], [0.716, 4.961, 6.451], [5.959, 0.958, 4.698], [5.066, 3.004, 2.632], [1.509, 10.428, 3.071], [7.514, 10.532, 6.658], [9.85, 0.472, 4.047], [10.335, 3.345, 7.859], [2.47, 9.396, 6.196], [0.147, 5.79, 1.573], [7.896, 8.12, 7.969], [2.455, 6.814, 7.63], [6.126, 6.246, 3.572], [5.153, 9.227, 9.575], [8.51, 8.662, 1.495], [5.147, 1.261, 0.375], [10.405, 2.795, 4.109], [0.742, 2.024, 2.12], [4.243, 4.62, 4.825], [2.075, 6.061, 4.112], [1.799, 4.802, 9.219], [9.583, 5.571, 10.043], [10.469, 9.529, 7.381], [7.32, 9.445, 3.572], [5.243, 7.636, 0.965], [2.391, 7.386, 1.36], [4.673, 5.138, 1.417], [8.507, 1.652, 10.72], [8.803, 5.322, 7.202], [2.397, 1.679, 10.466], [7.513, 1.1, 2.618]], "Si": [[0.749, 7.3, 1.397], [4.823, 4.401, 6.321], [3.025, 5.632, 8.544], [7.282, 4.943, 7.704], [6.572, 0.096, 3.453], [9.244, 0.515, 9.78], [0.861, 5.964, 5.19], [7.619, 5.82, 4.179], [4.351, 0.383, 1.514], [3.356, 10.763, 6.439]], "Y": [[0.808, 1.709, 8.411], [3.947, 0.335, 9.339], [2.126, 8.546, 4.071], [9.041, 7.898, 10.033]], "Zr": [[4.011, 5.95, 3.17], [6.67, 9.663, 8.321], [6.705, 2.524, 10.067], [9.639, 3.754, 5.745], [4.167, 2.462, 4.231]]}}, "run_times": ["melt and quench on the learned potential PET-MAD-S 1.6 (with VASP's single points, to correct its pressure), 6 runs (98 to 101 atoms): 6,835 to 7,837 s each on 4 vCPUs (AMD EPYC).", "r²SCAN+rVV10 relaxation in VASP, 6 runs (98 to 101 atoms): 371 to 627 s each on 16 vCPUs (AMD EPYC, Intel Xeon).", "r²SCAN response to a field in VASP, 4 runs (98 to 100 atoms): 738 to 2,245 s each on 16 vCPUs (AMD EPYC, Intel Xeon).", "r²SCAN+rVV10 force constants in VASP, 4 runs (98 to 100 atoms): 590 to 827 s each on 16 vCPUs (AMD EPYC, Intel Xeon).", "r²SCAN+rVV10 elastic constants in VASP, 6 runs (98 to 101 atoms): 963 to 1,398 s each on 16 vCPUs (AMD EPYC).", "HSE06 levels in VASP, 4 runs (98 to 100 atoms): 136 to 272 s each on 16 vCPUs (AMD EPYC, Intel Xeon).", "r²SCAN optical spectrum in VASP, 4 runs (98 to 100 atoms): 583 to 840 s each on 16 vCPUs (AMD EPYC)."]}